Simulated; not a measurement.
{"formula": "Al2O3", "space_group": "R-3c", "property": "the electronic permittivity and Born charges in a chosen functional, on the same structure", "method": {"name": "the electrons' response, starting from the crystal as relaxed in r²SCAN", "program": "our DFT code", "settings": {"functional": "hse06"}, "run_in": "HSE06", "as_run": ["Our DFT code calculated the response to a field by perturbation theory in HSE06, on the structure from r²SCAN."], "by_quantity": ["birefringence: HSE06, on the structure from r²SCAN, of the electrons alone, at long wavelengths; in size", "electronic permittivity: HSE06, on the structure from r²SCAN", "refractive index: HSE06, on the structure from r²SCAN, of the electrons alone, at long wavelengths"], "in_general": "Perturbation theory in the chosen functional, with no U, gives the electrons' response to a uniform field, with local fields and exchange and correlation. The structure and magnetic order stay the ground state's, so a difference between functionals is the electrons' alone. Against about 20 crystals' measurements, the mean permittivity in PBEsol was typically 10% high, in r²SCAN 4% high and in HSE06 2% off, more at narrow gaps. Our DFT code, or in a repeat VASP, gives the permittivity and the Born charges, and our own scripts impose the crystal's symmetry and the charges' sum rule, and take square roots for the indices."}, "notes": ["Our DFT code calculated the response to a field by perturbation theory in HSE06, on the structure from r²SCAN."], "values": {"electronic_permittivity_in_HSE06": 3.05, "refractive_index_in_HSE06": 1.745, "birefringence_in_HSE06": 0.007}, "structure": {"cell": {"a": 4.759, "c": 12.995}, "sites": [["Al", "12c", 0, 0, 0.1481], ["O", "18e", 0.3064, 0, 0.25]], "relaxed_in": "r²SCAN", "starting_structure": "a measured one from the Crystallography Open Database"}, "notes_on_the_results": {"notes": ["Electronic permittivity ε∞, with the ions held: 3.05 in the plane of a and b and 3.03 along c, with a mean of 3.05. Well below the gap and above the vibrations, the mean gives a refractive index of 1.745, and the birefringence is 0.007, with the lower index for a field along c.", "Born charges in e, as means over directions: Al +2.98, O −1.99 (principal values −2.25, −2.10 and −1.62)."]}, "run_times": {"this_calculation": ["Our DFT code, HSE06 single point (10 atoms, 3×3×3 k-mesh): 3 s on 16 vCPUs (Intel Xeon).", "Our DFT code, HSE06 DFPT permittivity and Born charges with their ground state (10 atoms, 3×3×3 k-mesh, 4×4×4 k-mesh for the field's response in a reduced basis, 3×3×3 k-mesh for the exact exchange in that response): 92 s on 16 vCPUs (Intel Xeon).", "Together these used 25 vCPU-minutes."]}}